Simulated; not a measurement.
{"formula": "Sc3Co8Ga", "space_group": "R3m", "property": "magnetocrystalline anisotropy and orbital moments", "method": {"name": "r²SCAN with spin–orbit coupling, in the projected form, by second variation, summed by tetrahedra, without the spins' canting", "program": "dft", "known_error": "On 20 ferromagnetic metals in our tests, given their measured structures and orders, it had the measured easy direction for 16 and the anisotropy constant within a factor of two for 10, but another order can reverse its sign. r²SCAN has no unique form for spins that can tilt. On 60 random magnets with small cells, in the DFT code but with smearing, older PAW data and coarser k-meshes, the spin–orbit part in its multicollinear form, which we trust less, differed from the projected form's by a median of 21%, and had the other sign for 6."}, "notes": ["The anisotropy field is 2K/M, the magnetic hardness is √(K/μ₀M²), and the bound on the energy product is for a coercivity as large as that field.", "The anisotropy is for 0 K, and includes the dipolar energy. We haven't tested the orbital moments against measurements.", "An element's sites are numbered as they come in the structure.", "The remaining notes are on the crystal's structure and ground state.", "r²SCAN puts the magnetic metals Cr, Fe and Co too low in energy beside many of their compounds, so one that has been made can seem unstable, most of all where that element is among its competing phases.", "r²SCAN can give a metal moments that are too large, or that the real one lacks, and can choose the wrong order."], "values": {"anisotropy_constant_MJ_per_m3": 0.36, "anisotropy_energy_meV_per_magnetic_atom": 0.045, "easy_axis": "c", "direction_is_clear_of_the_k_point_error": true, "anisotropy_field_T": 1.1, "magnetic_hardness_parameter": 0.84, "bound_on_the_energy_product_kJ_per_m3": 125, "spin_magnetisation_T": 0.79, "orbital_moments_μB": {"spins along c": {"Sc1": -0.015, "Sc2": -0.013, "Sc3": -0.017, "Co1": 0.085, "Co2": 0.088, "Co3": 0.083, "Co4": 0.079}, "spins along a": {"Sc1": -0.014, "Sc2": -0.013, "Sc3": -0.016, "Co1": 0.076, "Co2": 0.078, "Co3": 0.08, "Co4": 0.083}}}, "structure": {"cell": {"a": 4.853, "c": 23.635}, "sites": [["Sc", "3a", 0, 0, 0], ["Sc", "3a", 0, 0, 0.1281], ["Sc", "3a", 0, 0, 0.5081], ["Co", "3a", 0, 0, 0.3145], ["Co", "3a", 0, 0, 0.8155], ["Co", "9b", 0.1642, 0.8358, 0.8998], ["Co", "9b", 0.1671, 0.8329, 0.3976], ["Ga", "3a", 0, 0, 0.6307]], "relaxed_in": "r²SCAN", "starting_structure": "a calculated one from the Alexandria database"}, "ground_state": {"method": "r²SCAN", "program": "dft", "energy_above_hull_meV_per_atom": 29, "magnetic_order": "ferromagnetic"}, "notes_on_the_results": {"notes": ["Spin–orbit coupling is added to the collinear state by second variation. In r²SCAN the spin moments within atomic spheres are Sc1 −0.34, Sc2 −0.42, Sc3 −0.34, Co1 1.79, Co2 1.67, Co3 1.71, Co4 1.71 μB. The magnetic atoms are taken to be those of Co1, Co2, Co3 and Co4.", "The easy axis is c. Spins at right angles to it, along a, cost 0.045 meV per magnetic atom more, so K = 0.356 MJ/m³, to within about 0.015 from the k-points and how they are summed.", "In meV per magnetic atom, the energy along a less that along c is made of +0.043 from spin–orbit coupling in second variation with smearing, +0.001 from removing the smearing and +0.000 from the dipolar fields between the atoms (without a sample's shape). Half the change in each element's spin–orbit energy is Sc +0.002, Co +0.039, Ga +0.001. That splits what two elements cause together equally between them, and would add up to the first part if second order were exact.", "Orbital moments are means over a site's atoms, projected on orthogonalised (Löwdin) atomic orbitals, in second variation, and positive where parallel to the atom's spin.", "The dipolar part is summed over the spin density of the run without spin–orbit coupling. It leaves out each atom's field on itself, taking an atom to be all the points that lie nearest to it. With touching spheres as the atoms, it would be +0.001 meV per magnetic atom, in place of +0.000.", "In its projected form, r²SCAN sees the spin density only along the direction that is being tested, so a tilt of the spins away from that direction has no exchange field. Symmetry lets the spins cant when they lie along some of these directions. The projected form leaves out the energy of that canting, which can exceed the whole anisotropy, and reverse its sign.", "The finest k-mesh has 6,912 points. The directions' energies are summed on it by tetrahedra, which have no smearing but converge more slowly with the k-mesh. The density, the spin and orbital moments and the elements' shares have a Gaussian smearing of 0.1 eV. The PAW data and the cutoff, of 561 eV, are the defaults of the DFT code."]}, "run_times": {"this_property": ["r²SCAN single point (12 atoms, 256 k-points, spin-polarised): 47 s on 4 vCPUs (Intel Xeon).", "NumPy and SciPy, dipolar sum over the spin density: 8 s on 4 vCPUs (Intel Xeon).", "r²SCAN single point with force-theorem magnetic anisotropy, continued from the converged state, 2 runs (12 atoms, 256 k-points, spin-polarised): 7.0 min (2,048-point k-mesh for the non-self-consistent bands) and 24 min (6,912-point k-mesh for the non-self-consistent bands) on 4 vCPUs (Intel Xeon).", "Together these used 2.2 vCPU-hours."]}}